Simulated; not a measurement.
{"formula": "CeHgI6", "space_group": "P-31m", "property": "electric field gradients and quadrupole couplings", "method": {"name": "r²SCAN+rVV10", "program": "dft", "known_error": "These runs use's own PAW data, which differ from the ground state's."}, "notes": ["The gradients are for atoms at rest. Vzz is the tensor's principal value of largest size. A coupling is the size of eQVzz/h, for the isotope's tabulated quadrupole moment Q (Stone, IAEA, INDC(NDS)-0833, 2021).", "Spin–orbit coupling is left out, which can move the gradients at and beside Ce, Hg and I. In our tests it moved some heavy elements' by next to nothing, and Bi's in Bi₂Se₃ by over half.", "We haven't compared a gradient at Hg with measurement, so the known error doesn't cover it.", "The remaining notes are on the crystal's structure and ground state.", "r²SCAN leaves the 4f electron of trivalent Ce at the Fermi level, which can make an insulator a metal. A partly filled 4f shell has several states in r²SCAN, and a calculation can end in one that is up to 0.1 eV per atom above the lowest.", "With spin–orbit coupling a gap in r²SCAN+rVV10 is usually too narrow, so it needn't be nearer the real one than the gap without."], "caution": "The crystal's structure or ground state is in some doubt; see the notes after the results.", "structure": {"cell": {"a": 7.291, "c": 7.15}, "sites": [["Ce", "1a", 0, 0, 0], ["Hg", "1b", 0, 0, 0.5], ["I", "6k", 0.3349, 0, 0.2501]], "relaxed_in": "r²SCAN+rVV10", "starting_structure": "a calculated one from the Alexandria database"}, "values": {"sites": {"Ce": {"Vzz_1e21_V_per_m2": null}, "Hg": {"Vzz_1e21_V_per_m2": -2.84, "asymmetry": 0.0, "Vzz_axis": "along c", "isotope": "201Hg", "quadrupole_coupling_size_MHz": 26.6, "highest_NQR_line_MHz": 13.3}, "I": {"Vzz_1e21_V_per_m2": 28.6, "asymmetry": 0.71, "isotope": "127I", "quadrupole_coupling_size_MHz": 475, "highest_NQR_line_MHz": 132}}}, "ground_state": {"method": "r²SCAN+rVV10", "program": "dft", "energy_above_hull_meV_per_atom": 70, "magnetic_order": "none"}, "notes_on_the_results": {"notes": ["In 10²¹ V/m², Vzz comes out as +0.8 (asymmetry 0.00) at Ce. That isn't given as a value, since the f shell may be partly filled, and this calculation can't be relied on for which of its orbitals are filled.", "The remaining notes are on the crystal's structure and ground state.", "The crystal's relaxation began in space group C2/m with 8 atoms in the primitive cell, and ended within 0.03 Å of the higher symmetry of space group P-31m.", "At its size, the gap in r²SCAN+rVV10 is typically 20 to 40% too narrow, by our tests, and can be under half the real one.", "Its Ce comes out tetravalent, with no moment, which is doubtful in a compound without N, O, F or Cl: in our tests Ce was trivalent in all 30 such compounds that had a gap and a measured structure, though most of their formulas ask for that. So the real crystal, if it exists, may have moments on Ce, and then a narrower gap or none, whatever the method's usual error."]}, "run_times": {"this_property": ["r²SCAN+rVV10 single point with electric field gradients (8 atoms, 120 k-points): 39 s on 4 vCPUs (Intel Xeon)."]}}